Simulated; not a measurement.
{"step": "Ru(C2H5)Cp(CO)2* → Ru(C2H5)Cp(CO)* + CO*", "covered_by": "C2H5*, 7 in the cell, or 4.1 a nm²", "abbreviations": {"Cp": "cyclopentadienyl, C5H5"}, "face": "Ru(10-15)", "about": "Part of a network of reactions for the thermal atomic layer deposition of Ru on itself. The slab was cut from the crystal at rev-vdW-DF2's lattice (a = 2.711, c = 4.276 Å), and is 7.2 Å thick, with its lowest 50% of atoms held. It has narrow (0001) terraces, between steps of both close-packed sorts. In rev-vdW-DF2's tests of this slab with Cl, CO and an adatom, a finer k-mesh than the energies' moved an energy of adsorption by up to 0.01 eV (0.6%), a wider cell (where the site was the same) by 0.01 eV (0.6%), and more held layers by 0.13 eV (7.0%), where the percentages are of those energies' mean size.", "method": "Plane-wave PAW DFT in our DFT code. rev-vdW-DF2 made the structures and vibrations, from starts that learned potentials proposed, and r²SCAN+rVV10, optB88-vdW and RPBE are single points on those structures. optB88-vdW is close kin to rev-vdW-DF2, so their agreement shows little. RPBE has no dispersion, so it binds large fragments too weakly, to the slab and to each other. A star marks what is adsorbed. Energies are electronic, with no zero-point energy unless they say so. PET-MAD ran with D3 dispersion. The slab is Ru100, with its lowest 50 atoms held, in a cell of 1.69 nm² by 25 Å, with a dipole correction. Its k-mesh is 2×2 shifted for structures and 2×2 shifted for energies, which are extrapolated from a Gaussian smearing of 0.2 eV. Each energy had a search for lower electronic states. rev-vdW-DF2's also tested for a magnet, and the other methods have spin only where it found one. In a bond or a structure the slab's atoms are marked (s) and the layer's (l), and z is from the slab's highest atom under the layer alone. Atoms count as bonded within 1.22 times the sum of their covalent radii plus 0.1 Å, and hollows of different stacking aren't told apart. Wavenumbers are with the slab held still, so by the reduced mass the stretch of a bond to one of its atoms is too low, by up to about half where that atom is much the lighter. The layer is held still too, so the stretch of a heavy atom's bond to one of its light atoms can be several times too low. The layer's copies are spectators, and whatever the equation names is added to them. Every structure has that same count, which stay whole on the slab but are arranged anew, and its energy is taken against the layer alone, as its own search arranged it, which needn't be the lowest way. What is added can squeeze the spectators into the rest of a small cell, which can cost more than on a wide face at this coverage. Only a metal atom that is added, bare or in a complex, may bond to spectators, and not if one of its ligands is their like. Any other bond to one counts as another species, and so as another step. Whether such a layer would form, or last at a process's temperature, isn't tested here. Each reactant and product is at its lowest found, in a cell of its own with the whole layer. But Ru(C2H5)Cp(CO)2* was sought by landing the free molecule, so a lower form may lie behind a barrier. A path may pass through such a form, and the values still count from the given one.", "the_layer_alone_in_rev-vdW-DF2": {"copies_by_their_bonds": {"C to 2 Ru; H to 1 Ru": 5, "C to 1 Ru": 2}}, "search": "The learned potential PET-MAD began 18 scans and 40 guesses with the bonds half made, tried tops in 64 further arrangements of the spectators, and refined the lowest. Another search began from a low pose of Ru(C2H5)Cp(CO)2* that DFT had relaxed. DFT tried only the lowest few paths, and a lower one may exist. Moves between sites, of the spectators too, are taken to be faster than the step.", "known_errors": ["Against 15 barriers of small molecules on Ru, Rh, Ir and NiAl, derived from measurements (three are those of functionals that match molecular beams, one of them RPBE), the mean absolute error was 0.41 eV (46% of the mean size) in rev-vdW-DF2, 0.50 (55%) in r²SCAN+rVV10, 0.35 (39%) in optB88-vdW and 0.16 (18%) in RPBE. On average rev-vdW-DF2 put the 7 from the gas 0.56 eV (77%) too low, the 5 splittings on the surface 0.29 eV (31%) too low and the 3 recombinations 0.28 eV (22%) too high. In rev-vdW-DF2, 29 differences between them of over 0.2 eV (0.87 on average) were 58% off, and 86% had the right sign. So rev-vdW-DF2 missed our pass mark (0.2 eV and 25%, with differences under 50% off and 85% right in sign). RPBE met it. Trends between faces are barely tested. No measured case had a halogen, a precursor or a large ligand, or was on Mo or a silicide.", "In all 26 whole reactions that were checked against tabulated enthalpies (of metal halides, carbonyls and RuO₄), all four methods put the way from the gaseous precursor to the film too far uphill, by a mean 1.6 to 1.9 eV a molecule (47% to 57% of the mean size). Their spread doesn't show this error, and how it's shared among the steps is unknown.", "That check is of clean faces. Among spectators only two values were checked, water's binding among O on Ru and CO's barrier to burning among O on Rh (with 0.44 of a layer, against the measured 0.5), and the mean absolute error was 0.18 eV (20% of the mean size) in rev-vdW-DF2, 0.33 (37%) in r²SCAN+rVV10, 0.18 (21%) in optB88-vdW and 0.27 (30%) in RPBE. These are too few for a pass.", "A lower arrangement may exist. A fragment that is no step's reactant has seldom had such a start.", "Of 161 random states and tops on covered faces, a search twice as long from another seed found one lower by over 0.1 eV for 29 (18%), by 1.12 eV at most, and only a higher one for 25. It found one for 1 of the 2 that had none.", "In 14 random cases with no spin in the narrower cells, VASP's r²SCAN+rVV10 gave the saddles' heights over their two ends within 0.008 eV of this program's on average (1.0% of their mean size), and 0.04 eV at worst."], "outcome": "The top is a saddle that was converged on DFT's forces, with a negative curvature along its mode. DFT relaxations from its two sides gave the structures before and after it. Those could stop at 0.05 eV/Å, so either may be a shelf and no true minimum.", "top_above_the_reactants_eV": {"covered": {"rev-vdW-DF2": 0.24, "r²SCAN+rVV10": 0.22, "optB88-vdW": 0.19, "RPBE": 0.29, "range": "0.10 eV, 43% of their mean size (0.05 eV without RPBE)"}}, "top_above_the_free_molecule_eV": {"covered": {"rev-vdW-DF2": -1.78, "r²SCAN+rVV10": -2.28, "optB88-vdW": -1.73, "RPBE": 1.34, "range": "3.62 eV, 203% of their mean size (0.55 eV without RPBE)", "signs": "differ, but only by RPBE's"}, "clean": {"rev-vdW-DF2": -3.19, "r²SCAN+rVV10": -3.74, "optB88-vdW": -3.13, "RPBE": -0.68}}, "rise_of_the_top_from_the_clean_face_eV": {"rev-vdW-DF2": 1.41, "r²SCAN+rVV10": 1.45, "optB88-vdW": 1.4, "RPBE": 2.02, "range": "0.62 eV, 39% of their mean size (0.05 eV without RPBE)", "signs": "agree"}, "rates": {"about": "By transition-state theory, at kT/h over the highest in free energy of the top and the two sides, with no tunnelling, diffusion or count of equivalent paths. Where two fragments meet, a constant is per site, and is to be multiplied by both coverages. The adsorbate's atoms vibrate harmonically on a rigid slab, with imaginary modes and those under 50 cm⁻¹ raised to that, which understates the entropy of what is loosely bound. They leave out the layer's own vibrations and the entropy of its arrangements. The products apart have no energy here, so no rise to them is counted.", "°C": [200, 300, 400], "forward": {"rev-vdW-DF2_zero_point_change_to_the_top_eV": -0.02, "rev-vdW-DF2_prefactor_over_the_top_at_300_°C_per_s": "9.3e+12", "log10_rate_constant_per_s": {"rev-vdW-DF2": [10.6, 11.0, 11.4], "r²SCAN+rVV10": [10.9, 11.3, 11.6], "optB88-vdW": [11.2, 11.5, 11.8], "RPBE": [10.1, 10.6, 11.0], "range": [1.1, 0.9, 0.8], "range_without_RPBE": [0.6, 0.5, 0.4]}}, "from_the_gas": {"about": "Of an ideal gas that is trapped at every collision, and then either leaves or takes this step, on 15 sites a nm². It assumes a free way to where the path begins, which may be a ready hole in the layer, so the real chance may be orders of magnitude lower.", "collisions_per_site_and_s_at_10_Pa": [5100.0, 4600.0, 4300.0], "log10_chance_per_collision_if_the_way_in_is_free": {"rev-vdW-DF2": [0.0, 0.0, 0.0], "r²SCAN+rVV10": [0.0, 0.0, 0.0], "optB88-vdW": [0.0, 0.0, 0.0], "RPBE": [-20.7, -18.3, -16.5], "range": [20.7, 18.3, 16.5], "range_without_RPBE": [0.0, 0.0, 0.0]}}}, "in_rev-vdW-DF2": {"apart": {"Ru(C2H5)Cp(CO)2*": "Ru to 2 Ru; C to 1 Ru (×2); H to 1 Ru; C to 3 Ru; O to 1 Ru (×2)"}, "along_the_path": {"before": {"eV_against_the_top_on_the_structures_mesh": -0.23, "parting_Ru1–C21_Å": 2.07, "bonded": "Ru to 2 Ru; C to 1 Ru (×2); H to 1 Ru; C to 3 Ru; O to 1 Ru (×2)"}, "top": {"eV_against_the_top_on_the_structures_mesh": 0.0, "parting_Ru1–C21_Å": 3.09, "bonded": "Ru to 2 Ru; C to 1 Ru; H to 1 Ru; C to 2 Ru (×2); O to 1 Ru"}, "after": {"eV_against_the_top_on_the_structures_mesh": -0.11, "parting_Ru1–C21_Å": 3.59, "bonded": "Ru to 2 Ru; C to 1 Ru; H to 1 Ru; C to 2 Ru; O to 1 Ru; C to 3 Ru"}}, "at_the_top": {"bonds_to_the_slab_Å": {"Ru1–Ru(s)": [2.6, 2.73], "C2–Ru(s)": [2.3], "H4–Ru(s)": [1.84], "C19–Ru(s)": [2.11, 2.25], "O20–Ru(s)": [2.21], "C21–Ru(s)": [1.9, 2.51]}, "own_bonds_Å": {"Ru1–C2": 2.12, "C2–H4": 1.21, "C2–C5": 1.53, "Ru1–C9": 2.24, "Ru1–C11": 2.25, "C9–C11": 1.44, "Ru1–C13": 2.26, "C11–C13": 1.43, "Ru1–C15": 2.27, "C13–C15": 1.43, "Ru1–C17": 2.26, "C9–C17": 1.43, "C15–C17": 1.43, "Ru1–C19": 1.92, "C19–O20": 1.24, "C21–O22": 1.19}, "bader_charge_e": -0.95, "bader_charges_e": {"Ru1": 0.62, "C2": -0.29, "C5": 0.02, "C9": -0.1, "C11": -0.1, "C13": -0.1, "C15": -0.11, "C17": -0.1, "C19": 0.43, "O20": -1.1, "C21": 0.71, "O22": -1.16}, "work_function_eV": {"the_layer_alone": 4.06, "with_it": 3.8}, "wavenumbers_cm-1": "50i 60 64 71 96 119 128 133 140 159 182 263 267 273 283 289 317 326 340 345 381 422 446 493 549 571 574 609 782 792 808 816 822 884 889 902 977 989 997 1009 1044 1045 1060 1105 1198 1243 1339 1342 1344 1403 1409 1418 1436 1460 1468 1750 1799 2869 2892 2960 2996 3132 3142 3150 3155 3165", "to_the_nearest_spectators_Å": ["H3–H(l) 2.29", "H7–H(l) 2.31", "O20–H(l) 2.42"], "structure_Å": "Ru1 0.00 0.00 2.29; C2 -0.67 -1.92 1.71; H3 -1.78 -1.81 1.69; H4 -0.59 -2.32 0.57; C5 -0.22 -3.10 2.57; H6 -0.14 -4.02 1.98; H7 0.77 -2.91 3.02; H8 -0.93 -3.29 3.39; C9 0.79 1.30 3.94; H10 1.69 1.90 3.77; C11 0.77 -0.05 4.41; H12 1.64 -0.64 4.70; C13 -0.59 -0.47 4.42; H14 -0.95 -1.45 4.72; C15 -1.41 0.61 3.97; H16 -2.49 0.60 3.85; C17 -0.54 1.71 3.67; H18 -0.86 2.68 3.30; C19 1.51 0.46 1.20; O20 2.58 1.10 1.22; C21 -2.33 1.48 0.91; O22 -3.27 1.39 1.64; Ru(s) 0.68 -1.10 0.04; Ru(s) -0.68 1.32 0.00; Ru(s) 1.97 1.14 -0.90; Ru(s) -1.99 3.74 -0.12; H(l) -2.72 -3.88 1.95; H(l) 2.55 -3.26 1.58; H(l) 4.68 2.21 1.69"}}, "notes": ["Ru(C2H5)Cp(CO)2* is bound differently on the clean face (Ru to 4 Ru; C to 1 Ru (×4); O to 1 Ru (×2); C to 3 Ru), so the two faces' values are of unlike states.", "In RPBE the reactant lies above the free molecule at this structure, so barriers and rates from that state mean little there."], "doubts": ["The barrier to getting through the layer from the gas has no estimate here, and may be what limits this step."], "run_times": ["a search for a fragment's layers with the learned potential PET-MAD (219 atoms): 9,233 s on 16 vCPUs (Intel Xeon).", "anneals by molecular dynamics, and relaxations with a learned potential, and not DFT (149 atoms): 140 s on one shared H100.", "relaxations with a learned potential, and not DFT (149 atoms): 4 s on one shared H100.", "rev-vdW-DF2 relaxation of a slab in our DFT code, 4 runs (149 atoms): 444 to 847 s each on 16 vCPUs (AMD EPYC, Intel Xeon).", "rev-vdW-DF2 single point on a slab in our DFT code, with a search for lower electronic states, 3 runs (149 to 171 atoms): 68 to 1,372 s each on 16 vCPUs (AMD EPYC, Intel Xeon).", "a search for a fragment's poses with the learned potential PET-MAD (122 atoms): 2,779 s on 16 vCPUs (AMD EPYC).", "a search for a step's saddles with the learned potential PET-MAD, 3 runs (122 to 171 atoms): 951 to 3,215 s each on 16 vCPUs (AMD EPYC).", "a search for a fragment's poses among spectators with the learned potential PET-MAD (171 atoms): 3,021 s on 16 vCPUs (AMD EPYC).", "rev-vdW-DF2 search for a saddle and its ends in our DFT code, with the learned potential PET-MAD choosing the steps, 2 runs (171 atoms): 5,550 to 5,580 s each on 16 vCPUs (Intel Xeon).", "r²SCAN+rVV10 single point on a slab in our DFT code, with a search for lower electronic states, 2 runs (149 to 171 atoms): 407 to 593 s each on 16 vCPUs (AMD EPYC, Intel Xeon).", "optB88-vdW single point on a slab in our DFT code, with a search for lower electronic states, 2 runs (149 to 171 atoms): 103 to 304 s each on 16 vCPUs (Intel Xeon).", "RPBE single point on a slab in our DFT code, with a search for lower electronic states, 2 runs (149 to 171 atoms): 76 to 80 s each on 16 vCPUs (AMD EPYC).", "rev-vdW-DF2 force constants of an adsorbate by finite differences in our DFT code, 4 runs (171 atoms): 1,357 to 3,463 s each on 16 vCPUs (AMD EPYC, Intel Xeon)."]}